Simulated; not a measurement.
{"series": "Rh(111) | about 7.5 C atoms per nm² | another conductor", "what_changes": "that conductor, and with it the match of the lattices", "about": "These values are gathered from the members' own records, and the series may have further members that aren't given here. A pair of members is compared in the methods that have both. The methods disagree on it if two put it in opposite orders, each by more than any stated margin, and it's otherwise too close to tell if one is within that margin. Signs are counted likewise. A percentage is null where the mean size is within the margin. Agreement between methods doesn't show that they're right.", "quantities": [{"quantity": "the specific resistance at 300 K, in fΩ m²", "methods_and_checks": ["Landauer transmission at zero bias between perfect leads, by plane-wave DFT, with every method on one structure. The value is 1/G − (1/G₁ + 1/G₂)/2, where G₁ and G₂ are the ballistic conductances of the two leads alone. A join with foreign atoms is in the lowest form that was found with the conductors' faces free to rearrange, and not as a process would leave it. Leads of one conductor are aligned or twinned, so their clean join has no ordinary grain boundary and little or no resistance, whereas two conductors' has its own. Its values can differ twofold between nearly tied forms, or between repeats. This method missed its lab check. On sharp joins of 27 pairs of elemental metals, the main method differed from the resistances measured in cold, mostly sputtered multilayers by a factor of 1.8 on average, with 16 too high, and several off by over threefold. A magnet counted by a quarter of the sum of its two spins' resistances. Without the 4 pairs that mix most in those samples the mean factor was 1.6. Where two pairs' measurements differ by over 75%, it ordered them rightly 83% of the time. Through a layer of h-BN it was many orders of magnitude under the one measurement, whose transferred sheet may not have been in clean contact. We found no usable measurement for a conducting liner, a residue or a compound's join."], "members": [{"member": "Rh(111)", "note": "It has 7.1 per nm². From the bottom up, the repeat's layers of atoms around the C are 9 Rh / 9 Rh / 2 C / 9 Rh / 2 C / 9 Rh / 9 Rh, with 2.2, 1.2, 1.2, 1.2, 1.2 and 2.2 Å between their mean heights. The plane there that the fewest bonds between the leads' atoms cross has 72% as many as in the lower crystal, counting a bond as fading from 2.77 to 3.09 Å. Other forms, in r²SCAN: 0.369 (0.01 J/m² higher) and 0.292 (0.05 J/m² higher).", "r²SCAN": 0.38, "PBEsol": 0.378, "LAK": 0.384}, {"member": "Ru(0001)", "note": "It has 7.1 per nm². 9:9 cells of Ru:Rh, with their closest rows 0° apart and strains of up to 0.3%. From the bottom up, the repeat's layers of atoms around the C are 9 Ru / 9 Ru / 3 C / 9 Rh / 1 C / 9 Rh / 9 Rh, with 2.1, 1.2, 1.2, 1.3, 1.0 and 2.2 Å between their mean heights. The plane there that the fewest bonds between the leads' atoms cross has 61% as many as in the lower crystal, counting a bond as fading from 2.77 to 3.09 Å. Other forms, in r²SCAN: 0.55 (0.02 J/m² higher) and 0.52 (0.02 J/m² higher).", "r²SCAN": 0.528, "PBEsol": 0.522, "LAK": 0.538}], "agreement": {"margin": 0.02, "all methods": {"on_each_member's_sign": {"agree": 2, "disagree": 0}, "on_each_pair's_order": {"agree": 1, "disagree": 0}}, "PBEsol against r²SCAN": {"on_each_member's_sign": {"agree": 2, "disagree": 0}, "on_each_pair's_order": {"agree": 1, "disagree": 0}, "mean_difference": -0.004, "mean_absolute_difference_as_percent_of_the_mean_size": 0.9, "mean_absolute_difference_in_changes_between_members_as_percent_of_their_mean_size": 2.7}, "LAK against r²SCAN": {"on_each_member's_sign": {"agree": 2, "disagree": 0}, "on_each_pair's_order": {"agree": 1, "disagree": 0}, "mean_difference": 0.007, "mean_absolute_difference_as_percent_of_the_mean_size": 1.5, "mean_absolute_difference_in_changes_between_members_as_percent_of_their_mean_size": 4.1}}}, {"quantity": "the least work of separation that was found, with the foreign atoms free to take either face, in J/m²", "methods_and_checks": ["Plane-wave DFT, at 0 K, with the other methods as single points. A join with foreign atoms is in the lowest form that was found with the conductors' faces free to rearrange, and not as a process would leave it. Leads of one conductor are aligned or twinned, so their clean join has no ordinary grain boundary and little or no resistance, whereas two conductors' has its own. Its values can differ twofold between nearly tied forms, or between repeats. The work of separation is the least that was found for a cut at the join, with the foreign atoms free to take any place on either face, so a fast crack may need more. The leads' atoms only relax after each such move, though that can rebuild a face. None comes from or goes to the bulk on parting, so the faces keep any vacancies of the join. Works of adhesion missed our lab check, on 12 similar pairs, nearly all with Cu. Clean cells at 0 K differed from the measurements, most of which were made hot, by 99% of their size on average (10 too high)."], "members": [{"member": "Rh(111)", "note": "It has 7.1 per nm². From the bottom up, the repeat's layers of atoms around the C are 9 Rh / 9 Rh / 2 C / 9 Rh / 2 C / 9 Rh / 9 Rh, with 2.2, 1.2, 1.2, 1.2, 1.2 and 2.2 Å between their mean heights. The plane there that the fewest bonds between the leads' atoms cross has 72% as many as in the lower crystal, counting a bond as fading from 2.77 to 3.09 Å.", "r²SCAN": 3.78, "PBEsol": 4.25, "RPBE": 3.02}, {"member": "Ru(0001)", "note": "It has 7.1 per nm². 9:9 cells of Ru:Rh, with their closest rows 0° apart and strains of up to 0.3%. From the bottom up, the repeat's layers of atoms around the C are 9 Ru / 9 Ru / 3 C / 9 Rh / 1 C / 9 Rh / 9 Rh, with 2.1, 1.2, 1.2, 1.3, 1.0 and 2.2 Å between their mean heights. The plane there that the fewest bonds between the leads' atoms cross has 61% as many as in the lower crystal, counting a bond as fading from 2.77 to 3.09 Å.", "r²SCAN": 3.72, "PBEsol": 4.22, "RPBE": 2.97}], "agreement": {"margin": 0.05, "all methods": {"on_each_member's_sign": {"agree": 2, "disagree": 0}, "on_each_pair's_order": {"agree": 0, "disagree": 0, "too_close_to_tell": 1}}, "PBEsol against r²SCAN": {"on_each_member's_sign": {"agree": 2, "disagree": 0}, "on_each_pair's_order": {"agree": 0, "disagree": 0, "too_close_to_tell": 1}, "mean_difference": 0.485, "mean_absolute_difference_as_percent_of_the_mean_size": 12.9, "mean_absolute_difference_in_changes_between_members_as_percent_of_their_mean_size": 50.0}, "RPBE against r²SCAN": {"on_each_member's_sign": {"agree": 2, "disagree": 0}, "on_each_pair's_order": {"agree": 0, "disagree": 0, "too_close_to_tell": 1}, "mean_difference": -0.755, "mean_absolute_difference_as_percent_of_the_mean_size": 20.1, "mean_absolute_difference_in_changes_between_members_as_percent_of_their_mean_size": 16.7}}}]}